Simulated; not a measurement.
{"formula": "Zr2TiGa", "space_group": "P4/mmm", "property": "optical response and colour of a metal", "method": {"name": "r²SCAN", "program": "dft", "known_error": "In our tests on 21 metals, its reflectance near 633 nm missed the measured one by 4 percentage points in the median, but by 19 to 28 in copper, TiN and AuAl₂, and in an earlier test by 38 in VN."}, "notes": ["The spectrum is that of independent particles, without local fields or spin–orbit coupling. The free electrons' damping isn't calculated, but taken as 0.1 eV. The transitions between bands are smeared by 0.1 eV, and their lifetimes, which would smooth peaks and dips, are left out.", "A reflectance is a flat surface's at normal incidence, and the colour is that of its mirror reflection in daylight. They and ε are means over polarisations. The film is free-standing and has that mean ε, and the sunlight is AM1.5G. The sphere is far smaller than the wavelength, and a value for a range is a mean over photon energy.", "These are the figures of the magnetic order that is given, and can change much with that order. The plasma energy and colour can be far off if the moments are false.", "The lowest plasmon is taken as the first energy at which ε₁ rises through zero with an ε₂ under 2, or under 5 if that zero is sharp. The strongest peak of energy loss can lie far higher. Over 8 eV ε₁ often grazes zero, so the plasmon can be many eV wide, and another zero could have counted. Its energy hasn't been tested against measurement."], "caution": "The crystal's structure or ground state is in some doubt; see the notes after the results.", "values": {"unscreened_plasma_energy_of_free_electrons_eV": 2.41, "least_unscreened_plasma_energy_over_polarisations_eV": 2.32, "polarisation_of_plasmon_and_onset": "none, as they are those of the mean ε", "lowest_plasmon_eV": 16.05, "interband_onset_eV": null, "reflectance_percent": {"450 nm": 50, "550 nm": 55, "633 nm": 59, "650 nm": 58}, "permittivity_at_633_nm": {"ε1": 2.0, "ε2": 30}, "interband_ε2": {"0.5 eV": 52, "0.75 eV": 52, "1 eV": 44, "1.25 eV": 29, "1.5 eV": 25, "2 eV": 28, "3 eV": 17, "5 eV": 8.1}, "colour_CIELAB": {"L*": 79, "a*": 2, "b*": 6, "C*": 6}, "sunlight_absorbed_by_an_opaque_piece_percent": 43, "daylight_through_a_10_nm_film_percent": 20, "width_of_hyperbolic_range_eV": 0.0, "absorption_of_a_small_sphere_in_water_um2_per_um3": {"400 to 700 nm": 13, "700 to 1350 nm": 4.4}, "mean_interband_ε2_from_800_to_2500_nm": 40}, "structure": {"cell": {"a": 4.5, "c": 3.863}, "sites": [["Zr", "2e", 0, 0.5, 0.5], ["Ti", "1a", 0, 0, 0], ["Ga", "1c", 0.5, 0.5, 0]], "relaxed_in": "r²SCAN", "starting_structure": "a calculated one from the Alexandria database"}, "ground_state": {"method": "r²SCAN", "program": "dft", "energy_above_hull_meV_per_atom": 66, "magnetic_order": "antiferromagnetic"}, "notes_on_the_results": {"notes": ["The free electrons' plasma energy is 2.41 eV (2.4 across c and 2.3 along c). The mean ε₁ first rises through zero at 0.28 eV, but with an ε₂ of 78 that is too damped to count as a plasmon. The lowest zero that is sharp, or has little loss, is the plasmon at 16.05 eV.", "Up to 8 eV, the mean ε₂ of the transitions between bands has a local peak of 8.4 at 6.8 eV. It is already over 1 at 0.3 eV, the lowest energy that is looked at, so no onset is given. A clear window, in which it stays under 1 just above the plasmon, is looked for only where the plasmon lies under 5 eV.", "At 633 nm, by axis, ε is 4.1 + 33i across c and −2.1 + 24i along c.", "The absorption of a small sphere of it in water has no strong, clear peak between 0.5 and 5 eV, but rises to 66 μm² per μm³ by 5 eV. The sphere's plasmon needs ε₁ near −3.5 and a small ε₂.", "From 2.99 eV to 3.76 eV, ε₁ is negative for one polarisation and positive for another, and that is the widest of several such stretches. But to count as hyperbolic it has to be larger in size than ε₂ in both, and no such range is 0.05 eV wide. Within that stretch it comes nearest at 3.40 eV, where ε is −2.2 + 15i across c and 1.8 + 12i along c.", "The remaining notes are on the crystal's structure and ground state.", "Only some starts reach its moments, and DFT often gives such a metal moments that the real one lacks, so this one's may not be real."]}, "run_times": {"this_property": ["r²SCAN single point with independent-particle optics (8 atoms, 576 k-points, 126 bands, k·p interpolation between the k-points, spin-polarised): 3.7 min on 4 vCPUs (AMD EPYC)."]}}